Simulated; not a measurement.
{"material": "amorphous Sb₄₅Ge₂₅Te₁₆Se₁₄", "family": "selector and phase-change alloys", "design": {"base": "Sb", "second": "Se", "second_percent": 14, "third": "Ge", "third_percent": 25, "fourth": "Te", "fourth_percent": 16}, "nominal_atomic_percent": {"Ge": 25.0, "Sb": 45.0, "Se": 14.0, "Te": 16.0}, "method": "One cell of this glass, which learned potentials quenched from the melt and DFT then relaxed. One cell's values scatter about the glass's. The melts were cooled under a load, which was chosen to bring six trial glasses near their measured densities. So fast a quench leaves more disorder than a real glass has, and the composition may really crystallise or unmix. VASP then calculated the cells in r²SCAN+rVV10 at one k-point, without spin. A cell counts as relaxed if no force is over 0.15 eV/Å. A learned potential proposes how the ions follow a strain or a field, and directions in which it slides are pinned. That can leave one cell's modulus a fifth too high. The moduli are Voigt's averages, an upper bound. Neighbours are counted within 0.4 Å of the sum of their covalent radii but not across four-membered rings, and their means are over the atoms. The mean bond length averages each kind of bond's median. The formation energy is from the elements' crystals and molecules, whose runs had their own cutoff and k-meshes, with no correction. The electrons' responses are plain r²SCAN's. The spectrum is of independent electrons on a finer mesh, with the empty bands raised by HSE06's shift. Tauc's line is fitted where α is 100,000 to 400,000 per cm. The index is at 1550 nm, from that spectrum alone. The index leaves out the defects' absorption, below the Tauc gap or under 0.25 eV in r²SCAN. A nearly gapless cell's index can be a fifth from the others'.", "check_against_measurements": {"summary": "Against measurements on chalcogenide films and glasses, this method's mean error, and its root-mean-square error in a change, were: density 3% low and 4% (32 cases, and 1 with no value); Young's modulus 14% low and 20% (32 cases); index 7% high and 11% (18 cases); dielectric constant κ 4% high and 24% (8 cases, and 2 with no value); Tauc gap 22% low and 29% (27 cases). Over amorphous materials of all sorts, they were 1% high and 2% for 50 bond lengths, and 1% high and 13% for 53 coordination numbers. Between like materials the Tauc gap did no better than predicting no change. There were too few cases to judge dielectric constant κ. No formation energy or thermal conductivity was compared.", "properties": {"density": {"bar": "met", "least_change_taken_as_resolved": "10%"}, "Young's modulus": {"bar": "missed, with an error in a change of 20%, against a bar of 13% and 44% for predicting no change", "least_change_taken_as_resolved": "22%"}, "refractive index": {"bar": "missed, with an error in a change of 11%, against a bar of 3.5% and 22% for predicting no change", "least_change_taken_as_resolved": "13%"}, "mean bond length": {"bar": "missed, with an error in a change of 2.7% among films, against a bar of 2% and 22% for predicting no change", "least_change_taken_as_resolved": "4%"}, "mean coordination number": {"bar": "missed, with an error in a change of 13% (15% among films), against a bar of 10% and 69% for predicting no change", "least_change_taken_as_resolved": "17%"}}, "failed": {"Tauc gap, between like materials": "an error in a change of 29%, against a bar of 9% and 24% for predicting no change"}}, "atoms_in_the_cell": {"Ge": 25, "Sb": 44, "Se": 14, "Te": 16}, "density_g_per_cm3": 5.579, "youngs_modulus_gpa": 27.706, "mean_coordination": 3.03, "mean_bond_length_angstrom": 2.709, "formation_energy_ev_per_atom": 0.044, "bulk_modulus_gpa": 21.56, "shear_modulus_gpa": 10.774, "failures": [], "structure_from_the_learned_potential": {"cubic_cell_side_angstrom": 14.391, "positions_angstrom": {"Ge": [[4.802, 9.296, 12.65], [4.446, 7.313, 9.524], [0.607, 14.174, 7.031], [12.984, 2.547, 5.57], [0.781, 4.687, 10.461], [10.186, 0.808, 12.593], [2.854, 1.567, 9.807], [2.921, 6.288, 13.514], [4.776, 6.96, 11.99], [2.854, 9.455, 2.102], [9.04, 2.815, 3.695], [0.81, 13.018, 4.862], [0.911, 7.641, 7.375], [7.89, 0.004, 13.222], [8.824, 3.014, 0.479], [4.732, 12.63, 0.335], [1.837, 0.861, 13.848], [8.557, 5.331, 8.665], [2.048, 5.101, 4.572], [14.34, 5.583, 8.325], [11.964, 6.145, 8.103], [5.882, 0.988, 12.11], [2.611, 11.319, 0.481], [11.632, 8.543, 8.758], [4.067, 10.593, 3.878]], "Sb": [[10.553, 11.104, 13.385], [4.272, 5.016, 8.132], [2.854, 7.471, 5.522], [8.601, 8.293, 13.699], [5.098, 0.13, 9.714], [11.451, 14.245, 2.468], [9.857, 14.309, 5.652], [3.782, 12.389, 11.024], [5.897, 8.827, 0.622], [8.019, 5.377, 3.239], [5.802, 5.077, 5.071], [7.382, 10.406, 2.566], [0.829, 8.688, 3.677], [0.834, 13.278, 1.003], [3.379, 4.011, 10.666], [9.436, 8.104, 2.046], [7.208, 5.948, 12.665], [13.54, 9.801, 7.257], [8.616, 6.799, 6.418], [6.669, 3.374, 8.68], [9.159, 9.257, 7.924], [6.249, 10.958, 11.169], [2.175, 0.198, 3.237], [1.992, 10.753, 5.566], [3.84, 7.055, 1.554], [2.57, 1.644, 7.133], [1.514, 3.178, 0.967], [0.707, 3.839, 6.51], [11.943, 6.536, 0.778], [11.512, 10.131, 1.488], [9.753, 12.555, 9.475], [13.506, 2.754, 11.252], [6.883, 12.226, 6.785], [12.399, 0.512, 14.144], [11.252, 6.076, 5.492], [13.633, 4.149, 13.832], [9.995, 10.292, 5.384], [0.921, 0.467, 11.333], [11.368, 12.228, 6.987], [3.13, 11.02, 8.48], [8.155, 0.074, 8.045], [7.157, 11.918, 13.784], [0.411, 6.423, 12.473], [10.876, 6.731, 12.495]], "Se": [[10.703, 3.321, 1.861], [3.484, 3.987, 13.921], [6.032, 9.413, 4.581], [7.92, 0.886, 1.045], [12.893, 0.907, 7.3], [6.922, 2.953, 6.085], [4.324, 0.616, 14.146], [9.635, 3.164, 12.653], [12.156, 8.778, 5.203], [10.726, 4.551, 9.357], [7.916, 12.986, 4.501], [6.093, 3.291, 11.808], [6.998, 4.479, 1.011], [9.809, 12.35, 1.372]], "Te": [[11.082, 0.601, 10.168], [7.883, 7.286, 10.235], [3.886, 3.49, 3.741], [13.796, 1.735, 3.236], [5.515, 9.256, 8.16], [4.832, 13.002, 2.981], [4.233, 13.277, 6.684], [0.428, 12.475, 8.978], [13.01, 12.478, 12.888], [13.812, 8.594, 0.501], [12.16, 9.003, 11.314], [1.951, 8.39, 9.673], [10.46, 3.297, 5.937], [0.592, 5.787, 2.556], [2.22, 9.931, 12.737], [12.979, 12.128, 3.758]]}}, "structure_relaxed_by_dft": {"cubic_cell_side_angstrom": 14.537, "positions_angstrom": {"Ge": [[4.88, 9.473, 12.74], [4.506, 7.368, 9.648], [0.666, 14.276, 7.026], [13.082, 2.481, 5.593], [0.749, 4.707, 10.497], [10.213, 0.803, 12.713], [2.826, 1.604, 9.886], [2.961, 6.357, 13.539], [4.896, 7.088, 12.127], [2.833, 9.584, 2.089], [9.153, 2.527, 3.791], [0.876, 13.11, 4.824], [0.959, 7.652, 7.439], [7.902, 0.05, 13.353], [8.918, 3.004, 0.532], [4.75, 12.799, 0.287], [1.798, 0.889, 13.92], [8.61, 5.529, 8.864], [2.072, 5.117, 4.626], [14.459, 5.592, 8.345], [12.074, 6.212, 8.153], [5.898, 1.098, 12.255], [2.622, 11.458, 0.444], [11.856, 8.61, 8.858], [4.113, 10.732, 3.852]], "Sb": [[10.582, 11.254, 13.534], [4.389, 5.051, 8.273], [2.932, 7.476, 5.596], [8.578, 8.467, 13.896], [5.183, 0.27, 9.81], [11.631, 14.498, 2.468], [9.958, 14.353, 5.71], [3.963, 12.587, 11.096], [5.77, 9.113, 0.69], [8.238, 5.108, 3.423], [5.921, 5.029, 5.173], [7.528, 10.538, 2.571], [0.937, 8.751, 3.856], [0.811, 13.381, 0.941], [3.316, 4.059, 10.754], [9.492, 8.198, 2.083], [7.346, 6.057, 12.821], [13.776, 9.804, 7.271], [8.621, 6.982, 6.594], [6.789, 3.509, 8.955], [9.373, 9.361, 8.06], [6.412, 11.145, 11.29], [2.223, 0.169, 3.155], [2.046, 10.857, 5.617], [3.76, 7.179, 1.47], [2.561, 1.673, 7.201], [1.471, 3.23, 0.917], [0.67, 3.811, 6.531], [11.999, 6.644, 0.717], [11.607, 10.159, 1.467], [9.893, 12.589, 9.603], [13.637, 2.781, 11.395], [6.94, 12.238, 6.759], [12.475, 0.56, 14.21], [11.21, 6.174, 5.591], [13.794, 4.225, 13.91], [10.187, 10.384, 5.498], [0.871, 0.487, 11.386], [11.56, 12.347, 7.088], [3.246, 11.128, 8.587], [8.263, 14.427, 8.128], [7.208, 12.08, 13.901], [0.429, 6.485, 12.514], [10.819, 6.92, 12.63]], "Se": [[10.803, 3.197, 1.958], [3.53, 4.104, 14.162], [6.128, 9.526, 4.526], [7.96, 0.888, 1.066], [13.065, 0.818, 7.315], [6.967, 2.95, 6.366], [4.298, 0.652, 14.252], [9.722, 3.174, 12.844], [12.339, 8.868, 5.216], [10.793, 4.691, 9.472], [7.959, 13.124, 4.512], [5.973, 3.4, 12.101], [7.156, 4.525, 1.115], [10.005, 12.432, 1.402]], "Te": [[11.061, 0.61, 10.258], [8.008, 7.522, 10.465], [3.985, 3.572, 3.743], [13.947, 1.825, 3.228], [5.594, 9.256, 8.213], [4.825, 13.194, 2.956], [4.313, 13.336, 6.849], [0.551, 12.574, 8.985], [13.048, 12.651, 12.977], [13.989, 8.572, 0.485], [12.211, 9.12, 11.451], [1.993, 8.337, 9.778], [10.555, 3.283, 6.011], [0.623, 5.837, 2.614], [2.282, 10.129, 12.778], [13.118, 12.343, 3.804]]}}, "run_times": ["melt and quench on a learned NEP in LAMMPS, and an anneal on PET-MAD-S 1.6, 6 runs (99 to 101 atoms): 1,115 to 1,563 s each on 4 vCPUs (AMD EPYC).", "r²SCAN+rVV10 relaxation in VASP, 6 runs (99 to 101 atoms): 308 to 3,507 s each on 16 vCPUs (AMD EPYC, Intel Xeon).", "r²SCAN response to a field in VASP (99 atoms): 6,851 s on 16 vCPUs (AMD EPYC).", "r²SCAN+rVV10 force constants in VASP (99 atoms): 702 s on 16 vCPUs (AMD EPYC).", "r²SCAN+rVV10 elastic constants in VASP, 6 runs (99 to 101 atoms): 770 to 1,296 s each on 16 vCPUs (AMD EPYC, Intel Xeon).", "HSE06 levels in VASP, 4 runs (99 to 101 atoms): 141 to 212 s each on 16 vCPUs (AMD EPYC, Intel Xeon).", "r²SCAN optical spectrum in VASP, 4 runs (99 to 101 atoms): 391 to 794 s each on 16 vCPUs (AMD EPYC, Intel Xeon).", "r²SCAN response to a field in VASP, with no result, 3 runs: 79 to 6,250 s each on 16 vCPUs (AMD EPYC, Intel Xeon)."]}